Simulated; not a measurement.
{"title": "The residual resistivity of Ta (bcc) with P on sites of Ta, 3.0 for each 100 of all its sites", "composition, at.%": {"Ta": 97.0, "P": 3.0}, "the perfect crystal": "Ta (bcc), Im-3m (229)", "series": ["The residual resistivity of Ta (bcc) with P on sites of Ta", "The residual resistivity of Ta (bcc) with defects, about 3 for each 100 of all the crystal's sites", "The residual resistivity of metals with P on sites of the host, about 3 for each 100 of all the crystal's sites"], "method": "The Kubo–Greenwood formula, summed by our own script on the levels and velocities of plane-wave PAW DFT in VASP 6.6.1, in r²SCAN, PBEsol and LDA, all on structures that PBEsol relaxed at 400 eV on 2×2×2 k-points. Each method has one self-consistent run on each cell, on 8 other inequivalent k-points, at 400 eV, with a Gaussian smearing of 0.1 eV and the PBE PAW datasets P and Ta. The runs have no spin, and no moments were tried. A periodic cell conducts perfectly by itself, so each one's conductivity, as a mean over directions, was summed with an added scattering rate η of 0.1 to 0.5 eV (a Lorentzian's half width), and fitted to 1/(ρ + aη) + cη. The result is the cells' mean ρ, and the extrapolation is our own. The atoms are at rest, so it leaves out phonons, as well as grain boundaries, surfaces, spin–orbit coupling and localisation beyond the cell.", "structures found by": "Three supercells of different shapes each had 200 Ta sites. In each, 6 random Ta atoms were replaced by P. Each cell was shaken and relaxed on the learned potential PET-MAD, and PBEsol then relaxed its atoms and its cell. The disorder is frozen in, and wasn't annealed. We didn't calculate whether the crystal would hold so much, or would hold it in this form, so a real film may instead have other defects, clusters or a second phase.", "our tests": "We compared about 680 of our results with about 3 defects for each 100 sites, in PBEsol, with the dilute limit by another method and program, which they needn't match exactly. In hosts with ample carriers, about 530 defects with no spin gave a median of 0.99 times that limit, with four fifths between 0.78 and 1.22 times, and all between 0.3 and 2.5. Another 70 weak scatterers, whose limit is under 5 µΩ·cm, gave 0.8 to 2.3 times, and 34 that were run with spin 0.2 to 1.9. In semimetals and other hosts with few carriers, 46 gave 0.1 to 3.3 times. That leaves out the cases that we call unresolved and ten whose guests lay in another place, and no larger amount was compared. The functionals share these errors, so their spread is no bound on them.", "lab check": "This method narrowly passed its lab check on crystals. r²SCAN (or PBEsol, for three with moments) was off by a factor of 1.32 on average, where our limit for passing is 1.35, against the measured residual resistivities of 21 crystals with 2 to 26% of vacancies or solutes. It gave 0.6 to 1.3 times the measured value, but 3.5 times for one nitride whose perfect crystal is unstable. It put in the right order all ten pairs that differ only in amount, and whose measured values differ by over 20%. None had interstitials or exchanged atoms, and none was of NiAl, TiN, Ru, Mo, Rh or Ir.", "results": {"r²SCAN": {"the residual resistivity, in µΩ·cm": 20.2, "the same from each cell alone, µΩ·cm": [18.1, 21.8, 20.8], "the same from η of 0.2 to 0.6 eV, µΩ·cm": 20.8, "the same for the perfect crystal, which should give zero, µΩ·cm": 0.0, "states at the Fermi level, per eV and atom": 1.1, "the perfect crystal's states there": 1.2}, "PBEsol": {"the residual resistivity, in µΩ·cm": 19.8, "the same from each cell alone, µΩ·cm": [18.5, 21.3, 19.7], "the same from η of 0.2 to 0.6 eV, µΩ·cm": 20.4, "the same for the perfect crystal, which should give zero, µΩ·cm": 0.0, "states at the Fermi level, per eV and atom": 1.2, "the perfect crystal's states there": 1.3}, "LDA": {"the residual resistivity, in µΩ·cm": 19.8, "the same from each cell alone, µΩ·cm": [19.0, 21.1, 19.2], "the same from η of 0.2 to 0.6 eV, µΩ·cm": 20.3, "the same for the perfect crystal, which should give zero, µΩ·cm": 0.0, "states at the Fermi level, per eV and atom": 1.2, "the perfect crystal's states there": 1.3}}, "the methods' range, as % of their mean": 2, "the resistivity over the number of defects for each 100 of all the sites, µΩ·cm": {"r²SCAN": 6.7, "PBEsol": 6.6, "LDA": 6.6}, "each element's rough share of the states at the Fermi level within the atoms' spheres, in r²SCAN, %": {"Ta": 100, "P": 0}, "the relaxed cells, in PBEsol": {"density, g/cm³": 16.8, "the perfect crystal's density, g/cm³": 17.1, "swelling over the perfect crystal with as many sites, % by volume (unsure by 0.5 points or more)": -0.8, "the largest principal strain of any cell against the perfect crystal, at equal volumes, % (unsure by up to 2 points)": 0.8, "rms move of the atoms from their sites, Å": 0.11, "shortest and typical distance from an atom of the first element to the nearest of the second, Å": {"P–P": [3.43, 4.95], "P–Ta": [2.48, 2.61], "Ta–Ta": [2.68, 2.8]}}, "the first cell": {"vectors, Å": [[-3.253, -6.513, -13.044], [3.225, -13.065, 6.549], [-14.687, -1.67, 4.925]], "atoms, Å": [["P", -8.3, -11.36, -5.01], ["P", -9.65, -16.15, -0.13], ["P", -5.01, -11.35, 1.68], ["P", -12.97, -6.53, 3.14], ["P", -10.1, -3.58, 3.59], ["P", -8.09, -1.52, 1.6], ["Ta", -9.77, -19.53, -3.23], ["Ta", -8.16, -17.95, -4.85], ["Ta", -6.55, -16.32, -6.51], ["Ta", -6.58, -19.63, -3.24], ["Ta", -4.93, -17.96, -4.87], ["Ta", -3.28, -16.33, -6.5], ["Ta", -1.63, -14.7, -8.11], ["Ta", -1.65, -17.97, -4.86], ["Ta", -14.68, -14.74, -4.82], ["Ta", -13.07, -13.1, -6.46], ["Ta", -14.68, -18.01, -1.56], ["Ta", -13.04, -16.35, -3.19], ["Ta", -11.42, -14.7, -4.84], ["Ta", -9.81, -13.07, -6.51], ["Ta", -8.19, -11.42, -8.13], ["Ta", -6.54, -9.8, -9.76], ["Ta", -4.88, -8.18, -11.4], ["Ta", -13.06, -19.61, 0.07], ["Ta", -11.39, -17.93, -1.51], ["Ta", -9.79, -16.3, -3.21], ["Ta", -8.18, -14.69, -4.88], ["Ta", -6.57, -13.03, -6.49], ["Ta", -4.92, -11.43, -8.11], ["Ta", -3.29, -9.8, -9.75], ["Ta", -8.2, -17.96, -1.6], ["Ta", -6.55, -16.3, -3.25], ["Ta", -4.93, -14.67, -4.87], ["Ta", -3.28, -13.07, -6.49], ["Ta", -1.63, -11.43, -8.09], ["Ta", -4.95, -17.95, -1.61], ["Ta", -3.3, -16.32, -3.23], ["Ta", -1.65, -14.69, -4.85], ["Ta", -0.01, -16.33, -3.22], ["Ta", -16.33, -9.85, -6.46], ["Ta", -14.66, -8.19, -8.13], ["Ta", -14.7, -11.47, -4.82], ["Ta", -13.08, -9.85, -6.5], ["Ta", -11.51, -8.25, -8.27], ["Ta", -14.67, -14.72, -1.56], ["Ta", -13.05, -13.07, -3.21], ["Ta", -11.42, -11.44, -4.89], ["Ta", -9.86, -9.78, -6.57], ["Ta", -8.2, -8.16, -8.16], ["Ta", -6.53, -6.53, -9.78], ["Ta", -13.1, -16.35, 0.06], ["Ta", -11.42, -14.7, -1.58], ["Ta", -9.77, -13.01, -3.27], ["Ta", -6.57, -9.81, -6.5], ["Ta", -4.91, -8.16, -8.13], ["Ta", -3.26, -6.53, -9.77], ["Ta", -11.4, -17.96, 1.64], ["Ta", -8.14, -14.62, -1.67], ["Ta", -6.57, -12.97, -3.31], ["Ta", -4.86, -11.41, -4.89], ["Ta", -3.27, -9.78, -6.49], ["Ta", -1.63, -8.16, -8.12], ["Ta", -8.27, -17.94, 1.59], ["Ta", -6.6, -16.31, -0.01], ["Ta", -4.93, -14.67, -1.61], ["Ta", -3.29, -13.06, -3.22], ["Ta", -1.62, -11.43, -4.86], ["Ta", -3.3, -16.33, 0.01], ["Ta", -1.66, -14.69, -1.6], ["Ta", 0.01, -13.07, -3.21], ["Ta", -0.02, -16.33, 0.04], ["Ta", -14.69, -8.2, -4.87], ["Ta", -13.05, -6.64, -6.55], ["Ta", -14.67, -11.45, -1.56], ["Ta", -13.04, -9.82, -3.22], ["Ta", -11.44, -8.19, -4.9], ["Ta", -9.84, -6.55, -6.56], ["Ta", -13.04, -13.11, 0.06], ["Ta", -11.4, -11.45, -1.59], ["Ta", -9.79, -9.81, -3.26], ["Ta", -8.2, -8.16, -4.9], ["Ta", -6.56, -6.54, -6.51], ["Ta", -4.9, -4.9, -8.14], ["Ta", -13.04, -16.37, 3.33], ["Ta", -11.38, -14.78, 1.66], ["Ta", -9.77, -13.09, 0.03], ["Ta", -8.17, -11.41, -1.55], ["Ta", -6.58, -9.82, -3.27], ["Ta", -4.92, -8.17, -4.88], ["Ta", -3.26, -6.53, -6.5], ["Ta", -9.8, -16.36, 3.38], ["Ta", -8.17, -14.71, 1.65], ["Ta", -6.52, -13.03, 0.02], ["Ta", -4.93, -11.41, -1.65], ["Ta", -3.27, -9.78, -3.22], ["Ta", -1.64, -8.16, -4.86], ["Ta", -6.59, -16.34, 3.26], ["Ta", -4.95, -14.73, 1.62], ["Ta", -3.33, -13.02, 0.05], ["Ta", -1.65, -11.43, -1.59], ["Ta", -14.68, -11.47, 1.7], ["Ta", -1.68, -14.69, 1.66], ["Ta", -0.01, -13.08, 0.03], ["Ta", 1.62, -14.7, 1.68], ["Ta", -16.3, -6.56, -3.22], ["Ta", -14.67, -8.18, -1.57], ["Ta", -13.05, -6.54, -3.26], ["Ta", -13.04, -9.82, 0.06], ["Ta", -11.42, -8.16, -1.58], ["Ta", -9.82, -6.54, -3.27], ["Ta", -8.2, -4.9, -4.92], ["Ta", -13.05, -13.13, 3.33], ["Ta", -11.42, -11.48, 1.68], ["Ta", -9.79, -9.79, 0.04], ["Ta", -8.19, -8.16, -1.62], ["Ta", -6.56, -6.54, -3.26], ["Ta", -4.91, -4.9, -4.87], ["Ta", -11.41, -14.74, 4.97], ["Ta", -9.77, -13.11, 3.31], ["Ta", -8.16, -11.44, 1.67], ["Ta", -6.54, -9.78, 0.02], ["Ta", -4.93, -8.16, -1.6], ["Ta", -3.28, -6.54, -3.23], ["Ta", -1.61, -4.9, -4.85], ["Ta", -9.76, -16.35, 6.63], ["Ta", -8.15, -14.71, 4.96], ["Ta", -6.52, -13.05, 3.28], ["Ta", -3.31, -9.82, 0.05], ["Ta", -1.63, -8.16, -1.6], ["Ta", -4.92, -14.68, 4.86], ["Ta", -3.33, -13.04, 3.24], ["Ta", -1.62, -11.43, 1.66], ["Ta", -0.01, -9.8, 0.03], ["Ta", -1.69, -14.71, 4.92], ["Ta", -0.03, -13.08, 3.29], ["Ta", -13.03, -13.12, 6.59], ["Ta", -14.66, -4.94, -1.57], ["Ta", -14.67, -8.18, 1.72], ["Ta", -13.05, -6.56, 0.05], ["Ta", -11.42, -4.92, -1.63], ["Ta", -13.06, -9.87, 3.31], ["Ta", -11.42, -8.18, 1.67], ["Ta", -9.8, -6.49, 0.04], ["Ta", -8.17, -4.89, -1.62], ["Ta", -6.55, -3.27, -3.27], ["Ta", -11.41, -11.48, 4.95], ["Ta", -9.81, -9.83, 3.3], ["Ta", -8.2, -8.15, 1.67], ["Ta", -6.57, -6.52, 0.03], ["Ta", -4.94, -4.9, -1.62], ["Ta", -3.27, -3.27, -3.25], ["Ta", -11.4, -14.76, 8.25], ["Ta", -9.76, -13.11, 6.6], ["Ta", -8.17, -11.45, 4.93], ["Ta", -6.57, -9.79, 3.3], ["Ta", -4.94, -8.15, 1.65], ["Ta", -3.29, -6.55, 0.02], ["Ta", -1.68, -4.91, -1.61], ["Ta", -8.04, -14.8, 8.31], ["Ta", -6.52, -13.11, 6.59], ["Ta", -4.93, -11.43, 4.93], ["Ta", -3.31, -9.82, 3.26], ["Ta", -1.67, -8.19, 1.66], ["Ta", 0.01, -6.52, 0.0], ["Ta", -3.3, -13.07, 6.53], ["Ta", -1.66, -11.43, 4.89], ["Ta", -0.02, -9.81, 3.29], ["Ta", -0.03, -13.08, 6.55], ["Ta", 1.63, -11.46, 4.92], ["Ta", -14.65, -4.94, 1.71], ["Ta", -11.38, -4.88, 1.66], ["Ta", -9.72, -3.22, -0.05], ["Ta", -13.06, -9.86, 6.58], ["Ta", -11.49, -8.2, 4.93], ["Ta", -9.87, -6.53, 3.31], ["Ta", -8.27, -4.82, 1.73], ["Ta", -6.6, -3.24, 0.05], ["Ta", -11.4, -11.49, 8.22], ["Ta", -9.79, -9.85, 6.58], ["Ta", -8.22, -8.17, 4.92], ["Ta", -6.57, -6.51, 3.29], ["Ta", -4.94, -4.89, 1.63], ["Ta", -3.28, -3.27, 0.01], ["Ta", -1.62, -1.66, -1.62], ["Ta", -9.76, -13.12, 9.85], ["Ta", -8.15, -11.47, 8.22], ["Ta", -6.56, -9.82, 6.54], ["Ta", -4.94, -8.17, 4.91], ["Ta", -3.3, -6.54, 3.29], ["Ta", -1.65, -4.92, 1.65], ["Ta", 0.02, -3.34, 0.0], ["Ta", -1.65, -8.18, 4.92], ["Ta", -0.03, -6.57, 3.29], ["Ta", -13.0, -3.34, 3.32], ["Ta", -13.11, -6.63, 6.69], ["Ta", -11.57, -5.07, 5.01], ["Ta", -8.2, -4.92, 4.88], ["Ta", -6.5, -3.25, 3.23], ["Ta", -4.88, -1.63, 1.62], ["Ta", -17.9, -8.22, -8.11]]}, "run_times": ["relaxations with the learned potential PET-MAD, and not DFT, 4 runs (200 atoms): 53 to 104 s each on 4 vCPUs (AMD EPYC).", "PBEsol relaxation, in VASP, 8 runs (200 atoms): 259 to 5,868 s each on 32 vCPUs (AMD EPYC).", "r²SCAN single point with optical matrix elements, in VASP, 6 runs (200 atoms): 2,990 to 4,804 s each on 32 vCPUs (AMD EPYC, Intel Xeon).", "PBEsol single point with optical matrix elements, in VASP, 6 runs (200 atoms): 925 to 2,989 s each on 32 vCPUs (AMD EPYC, Intel Xeon).", "LDA single point with optical matrix elements, in VASP, 6 runs (200 atoms): 1,363 to 4,201 s each on 32 vCPUs (AMD EPYC, Intel Xeon)."]}